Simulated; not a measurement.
{"formula": "Ag2TeS3", "space_group": "Cc", "property": "lattice thermal conductivity", "of": {"temperature_K": 600}, "method": {"name": "the phonons' Boltzmann equation with three-phonon, four-phonon and isotope scattering, and wave-like tunnelling between branches, on forces from r²SCAN", "program": "The DFT code, phono3py 4.13 and FourPhonon 1.3, with our own scripts for the force constants", "known_error": "In our tests near 300 K, some in PBEsol, crystals that were too anharmonic for this method or had imaginary modes came out at 0.3 to 4 times the measured value."}, "notes": ["An element's sites are numbered in the order in which the structure lists them.", "Wavevectors q are in the reciprocal axes of the conventional cell.", "The values leave out spin–orbit coupling.", "The remaining notes are on the crystal's structure and ground state.", "r²SCAN puts Cu's and Ag's filled d levels too high, so such a compound's gap is typically 0.6 to 1.1 eV too narrow, and can close."], "caution": "Some of these results are doubtful; see the notes after them.", "structure": {"cell": {"a": 6.832, "b": 11.562, "c": 7.987, "beta": 115.79}, "sites": [["Ag", "4a", 0, 0.0499, 0], ["Ag", "4a", 0.004, 0.2808, 0.455], ["Te", "4a", 0.0149, 0.3954, 0.9857], ["S", "4a", 0.2308, 0.2287, 0.1007], ["S", "4a", 0.2598, 0.4601, 0.6801], ["S", "4a", 0.281, 0.128, 0.6375]], "relaxed_in": "r²SCAN", "starting_structure": "a measured one from the Crystallography Open Database"}, "values": {"conductivity_W_per_m_K": null}, "ground_state": {"method": "r²SCAN", "program": "dft", "energy_above_hull_meV_per_atom": 0, "magnetic_order": "none"}, "notes_on_the_results": {"notes": ["The conductivity isn't settled, since in displacements as large as thermal motion's at 600 K the cubic forces are 35.4% of the harmonic ones, and we trust force constants of the lattice at rest only up to 30%. The fitted force constants give no imaginary phonon.", "Its phonons' widths are on average 31.2% of their frequencies, counting none as over 100%, where we trust this perturbation theory only up to 8%. Without four-phonon scattering, whose calculated rates are unsure once they are so high, the mean width would be 15.8%. The solution itself came to 0.29 W/(m K), as a mean over directions. That and the figures below may be far off, and count as no values. In our tests, crystals that were too anharmonic mostly came out at 0.4 to 0.9 times their measured conductivities, but CuI at 4 times. The force constants were fitted to the forces in 142 randomly displaced supercells, with Born charges found by perturbation theory with r²SCAN.", "By direction, the solution came to 0.32 W/(m K) along a, 0.30 along b and 0.25 along c, and its principal values are 0.25, 0.30 and 0.33. The lowest lies 4° from c.", "The heat capacity is 1.72 MJ/(m³ K). In displacements as large as classical thermal motion's, the cubic forces are 35% of the harmonic ones. The strongest bonds set that figure, which says little of a loosely held atom. Over all the modes, most of which carry little heat, the phonons' widths are on average 31.2% of their frequencies, and would be 15.8% without four-phonon scattering. Four-phonon collisions make 40% of the scattering of those that carry the heat.", "Half of the heat is carried by phonons below 16 cm⁻¹, and nine tenths below 103, in a spectrum that reaches 366 and whose widest gap runs from 243 to 303. Half is carried by free paths of over 5.3 nm, in modes that hold 0.22% of the heat capacity. Half is carried by phonons that are faster than 1.4 km/s, and half by those that live longer than 3.2 ps. These medians follow whichever modes still carry the heat, so more scattering can raise them.", "By frequency, in steps of 50 cm⁻¹ from zero, the shares of the heat are 84, 5, 2, 2, 1, 0 and 4%, with 1% above 350. By branch, counted from the lowest at each wavevector, the first 6 carry 35, 31, 14, 1, 1 and 1%, and the other 30 together 17%.", "These are the 8 modes with the largest shares of the heat on this mesh of 810 wavevectors, each with its number of equivalent wavevectors, its frequency, speed and lifetime, and their joint share: branch 2 at q = (1/9, 0, 0), ×2, 11 cm⁻¹, 1.8 km/s, 13 ps, 3.6%; branch 2 at q = (0, 1/5, 1/9), ×4, 13 cm⁻¹, 1.6 km/s, 8.4 ps, 3.5%; branch 1 at q = (1/9, 1/5, 0), ×4, 12 cm⁻¹, 1.4 km/s, 11 ps, 3.4%; branch 3 at q = (0, 0, 1/9), ×2, 15 cm⁻¹, 2.8 km/s, 5.5 ps, 3.3%; branch 1 at q = (1/9, 0, 0), ×2, 10 cm⁻¹, 1.7 km/s, 12 ps, 3.1%; branch 1 at q = (0, 1/5, 1/9), ×4, 10 cm⁻¹, 1.4 km/s, 10 ps, 2.9%; branch 2 at q = (0, 1/5, 0), ×2, 12 cm⁻¹, 2.1 km/s, 6.1 ps, 2.6%; branch 2 at q = (1/9, 1/5, 0), ×4, 13 cm⁻¹, 1.6 km/s, 6.6 ps, 2.5%. The modes nearest Γ also stand for the longer waves that the mesh misses, so their shares, and those of the lowest frequencies, depend on the mesh. The four-phonon rates are sampled at random, so the lifetime and share of a mode that is scattered mostly that way can be far off.", "It would be 26% higher without four-phonon scattering, the same with one isotope of each element, and the same by relaxation times, which treat every collision as resisting the flow. Tunnelling between modes gives 74% of it, or 0.22 W/(m K), which is left out of the shares of the heat above. Our own correction for the longest sound waves, which phono3py's mesh samples poorly, gives 5% of the conductivity. In grains of 100 nm, whose walls scatter every phonon, it is 0.29 W/(m K), or 100% as much. Of the heat in those grains, tunnelling aside, half is carried below 18 cm⁻¹ and nine tenths below 110, and the lowest three branches carry 78%. With the bulk crystal's tunnelling, the conductivity within such a grain is 0.31 W/(m K) along a, 0.29 along b and 0.24 along c. Tunnelling isn't calculated again for the mean values without four-phonon scattering, with one isotope of each element and in grains, but is held at 0.22 W/(m K).", "By the fitted force constants, the lowest optical mode at Γ is 32 cm⁻¹, moving the atoms mostly along b, with 84% of its kinetic energy on Ag (66% on Ag2 and 17% on Ag1); and the lowest mode of the waves that double the cell, at q = (0, 0, 1/2), is 23 cm⁻¹, with 61% of its kinetic energy on Ag (31% on Ag1 and 30% on Ag2), 23% on Te and 16% on S. Under 40 cm⁻¹ the fit can be off by tens of cm⁻¹, and can hide a weak instability.", "At 600 K its phonons are strongly damped. Heat then also shifts their frequencies, which is left out, and can change the value by a third or more.", "A separate calculation of its harmonic spectrum, by frozen waves, found no imaginary mode at its own wavevectors."]}, "run_times": {"this_property": ["Drawing of randomly displaced supercells: 1 s on 4 vCPUs (Intel Xeon).", "r²SCAN single point, 120 runs: from 8 s (60 atoms, 4 k-points) to 34 s (60 atoms, 12 k-points) on 16 vCPUs, summing to 30 min.", "r²SCAN single point, 26 runs (36 atoms): from 24 s (6 k-points) to 39 s (2×2×2 k-mesh) on 4 vCPUs (AMD EPYC), summing to 13 min.", "r²SCAN DFPT permittivity and Born charges with their ground state (12 atoms, 63 k-points, further k-points of its own for the field's response): 45 s on 16 vCPUs (AMD EPYC).", "phono3py and FourPhonon, phonon Boltzmann transport with three-phonon scattering and randomly sampled four-phonon processes, after a fit of force constants to given forces (12 atoms, 810 three-phonon q-points): 7.5 min on 16 vCPUs (AMD EPYC).", "Together these used 11 vCPU-hours."]}}